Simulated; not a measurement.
{"formula": "La2RhIr3P4", "space_group": "P-4m2", "property": "relaxed structure and formation energy", "method": {"name": "r²SCAN", "program": "dft", "known_error": "On compounds other than oxides and halides in our tests, it missed measured formation enthalpies by 0.06 eV per atom and volumes by 1.6% on average. Its competing phases and elements may have used any of our builds. Put on one zero, their energies agreed within 0.13 meV per atom in nine of ten, but about one magnetic run in fifty ended in another state."}, "notes": ["A learned potential took the relaxation's first steps, and DFT finished it. No distortion of lower symmetry was looked for, except any that an order of spins or orbitals brings, so the crystal may be unstable against one.", "The values with spin–orbit coupling rest on a further run, with no atom moved and the spins started along c. All the others leave it out.", "The hull is built from a list of measured and predicted phases of these elements, in the same method. Most of those were relaxed by a learned potential and then loosely by DFT, which in a few left the potential's cell as it was.", "In our tests the cohesive energies of 22 transition metals missed by 0.4 eV per atom on average, and a compound carries its elements' errors in proportion.", "The states at the Fermi level are averaged over about 0.1 eV.", "A label such as Ir1 counts that element's sites, in the structure's order.", "The formation energy is relative to double hcp La, fcc Rh, fcc Ir and black P (measured enthalpies usually start from red P or else from white P, which lies higher).", "Our list of phases has no other structure of this formula, so none was compared."], "caution": "Some of these results are doubtful; see the notes after them.", "structure": {"cell": {"a": 4.219, "c": 9.583}, "sites": [["La", "2g", 0, 0.5, 0.2577], ["Rh", "1a", 0, 0, 0], ["Ir", "1b", 0.5, 0.5, 0], ["Ir", "2g", 0, 0.5, 0.6103], ["P", "1c", 0.5, 0.5, 0.5], ["P", "1d", 0, 0, 0.5], ["P", "2g", 0, 0.5, 0.8633]], "relaxed_in": "r²SCAN", "before_relaxation": {"source": "a calculated one from the Alexandria database", "space_group": "P-4m2", "cell": {"a": 4.235, "c": 9.607}, "sites": [["La", "2g", 0, 0.5, 0.2584], ["Rh", "1a", 0, 0, 0], ["Ir", "1b", 0.5, 0.5, 0], ["Ir", "2g", 0, 0.5, 0.6111], ["P", "1c", 0.5, 0.5, 0.5], ["P", "1d", 0, 0, 0.5], ["P", "2g", 0, 0.5, 0.862]]}}, "values": {"formation_energy_eV_per_atom": -1.174, "energy_above_hull_meV_per_atom": 8, "cohesive_energy_eV_per_atom": 6.0, "band_gap_eV": 0.0, "states_at_fermi_level_per_eV_per_atom": 0.5, "unenhanced_sommerfeld_coefficient_mJ_per_K2_per_mol_of_atoms": 1.18, "density_g_per_cm3": 10.53, "volume_Å3_per_atom": 17.06, "magnetic_order": "ferromagnetic", "kind_of_order_is_decided_in_this_method": false, "net_moment_μB_per_formula_unit": 0.28, "formation_energy_with_spin_orbit_eV_per_atom": -1.167, "band_gap_with_spin_orbit_eV": 0.0, "states_at_fermi_level_with_spin_orbit_per_eV_per_atom": 0.53, "dimensions_of_bonding": 3, "is_polar": false, "nearest_neighbours_Å": {"Ir–P": 2.36, "Rh–P": 2.48, "La–P": 3.14}, "neighbours": {"La": "8 P (4 at 3.14 and 4 at 3.20 Å), 7 Ir (4 at 3.24, 2 at 3.25 and 1 at 3.38 Å) and 2 Rh at 3.25 Å [1 more P at 3.78 Å]", "Rh": "4 P at 2.48 Å, 4 Ir at 2.98 Å and 4 La at 3.25 Å [RhP₄ tetrahedron, angles 106 to 116°]", "Ir1": "4 P at 2.48 Å, 4 Rh at 2.98 Å and 4 La at 3.25 Å [IrP₄ tetrahedron, angles 106 to 116°]", "Ir2": "5 P (4 at 2.36 and 1 at 2.42 Å) and 5 La (4 at 3.24 and 1 at 3.38 Å) [distorted IrP₅ square pyramid]", "P1 and P2": "4 Ir at 2.36 Å and 4 La at 3.14 Å", "P3": "3 Ir (1 at 2.42 and 2 at 2.48 Å), 2 Rh at 2.48 Å and 4 La at 3.20 Å"}, "shortest_distances_of_other_pairs_Å": {"Ir–Ir": 3.66}, "lowest_mixture_of_other_formulas": [{"formula": "LaIr2P2", "space_group": "C2", "share_of_atoms": 0.5, "formation_energy_eV_per_atom": -1.153, "structure_is_from": "our own calculations"}, {"formula": "LaRhIrP2", "space_group": "P4/nmm", "share_of_atoms": 0.5, "formation_energy_eV_per_atom": -1.212, "structure_is_from": "OQMD"}], "energy_above_that_mixture_meV_per_atom": 8}, "notes_on_the_results": {"notes": ["Through its 8 P, La shares faces with 4 La and 5 Ir, edges with 4 La, 2 Rh and 2 Ir, and corners with 4 La, 4 Rh and 8 Ir. Through its 4 P, Rh shares edges with 4 La and 4 Ir, and corners with 8 La, 4 Rh (Rh–P–Rh 116°) and 4 Ir. Through its 4 P, Ir1 shares edges with 4 La and 4 Rh, and corners with 8 La and 8 Ir (Ir–P–Ir 116 to 122°). Through its 5 P, Ir2 shares faces with 5 La, edges with 4 Ir, and corners with 4 La, 2 Rh and 6 Ir (Ir–P–Ir 122 to 127°).", "The relaxed crystal is itself among the listed phases, one from Alexandria.", "The magnetic order is undecided, since the lowest states are too close to rank with confidence. DFT often gives a metal weak moments that the real one lacks, so this one's may not be real.", "Spin–orbit coupling takes its largest spin moment from 0.16 to 0.11 μB."]}, "run_times": {"relaxation_and_ground_state": ["The learned potential PET-MAD, first guess at the structure, which DFT may not use (10 atoms): 14 s on 4 vCPUs (AMD EPYC).", "r²SCAN single point, 9 runs: from 11 s (10 atoms, 196 k-points, light settings) to 41 s (20 atoms, 98 k-points, spin-polarised, light settings) on 4 vCPUs (AMD EPYC), summing to 3.7 min.", "r²SCAN single point, 5 runs (spin-polarised): from 16 s (20 atoms, 108 k-points, light settings) to 44 s (20 atoms, 128 k-points, light settings) on 16 vCPUs (AMD EPYC), summing to 2.5 min.", "r²SCAN relaxation, 2 runs (10 atoms, 256 k-points): 10 s (4 steps) and 24 s (spin-polarised, 5 steps) on 16 vCPUs (AMD EPYC).", "r²SCAN single point with band energies (10 atoms, 576 k-points, bands at 144 k-points, spin-polarised): 43 s on 16 vCPUs (AMD EPYC).", "r²SCAN single point with density of states (10 atoms, 147 k-points, 1,176-point k-mesh for the density of states, spin-polarised): 17 s on 16 vCPUs (AMD EPYC).", "r²SCAN+SOC single point with density of states (10 atoms, 147 k-points, 1,176-point k-mesh for the density of states): 46 s on 16 vCPUs (AMD EPYC).", "Together these used 93 vCPU-minutes."]}}